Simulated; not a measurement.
{"step": "CH3CH2CH2CH3* → CH3CH2CH2CH2* + H*", "face": "Rh(100)", "about": "Part of a network of reactions for the thermal atomic layer deposition of Rh on itself. The slab was cut from the crystal at rev-vdW-DF2's lattice (a = 3.811 Å), and is 7.6 Å thick, with its lowest 60% of atoms held. In rev-vdW-DF2 its surface energy is 14% above that of the lowest face that was tried, (111). In rev-vdW-DF2's tests of this slab with Cl, CO and an adatom, a finer k-mesh than the energies' moved an energy of adsorption by up to 0.01 eV (0.6%), a wider cell (where the site was the same) by 0.007 eV (0.4%), and more held layers by 0.02 eV (1.1%), where the percentages are of those energies' mean size.", "method": "Plane-wave PAW DFT in our DFT code. rev-vdW-DF2 made the structures and vibrations, from starts that learned potentials proposed, and r²SCAN+rVV10, optB88-vdW and RPBE are single points on those structures. optB88-vdW is close kin to rev-vdW-DF2, so their agreement shows little, and RPBE has no dispersion, so it binds large fragments too weakly. A star marks what is adsorbed. Each fragment is alone in its cell on a clean face, where a film that grows is crowded and rough. Energies are electronic, with no zero-point energy unless they say so. The slab is Rh80, with its lowest 48 atoms held, in a cell of 1.16 nm² by 25 Å, with a dipole correction. Its k-mesh is 2×2 shifted for structures and 3×3 for energies, which are extrapolated from a Gaussian smearing of 0.2 eV. Each energy had a search for lower electronic states. rev-vdW-DF2's also tested for a magnet, and the other methods have spin only where it found one. Wavenumbers are with the slab held still, so by the reduced mass the stretch of a bond to one of its atoms is too low, by up to about half where that atom is much the lighter. Reactants and products are each at their lowest found, and apart, from runs that aren't among those timed here. Free molecules and solids were relaxed in rev-vdW-DF2 too, in cells and meshes of their own, and each method has one cutoff for them and the slab. Atoms count as bonded within 1.22 times the sum of their covalent radii plus 0.1 Å, and hollows of different stacking aren't told apart.", "search": "The learned potential PET-MAD began 18 scans and 40 guesses with the bonds half made, and refined the lowest, which it also tried at 24 other places. Another learned potential climbed from 32 copies of the lowest tops. DFT tried 4 of the lowest paths, and a lower one may exist. Moves between sites and conformers are taken to be faster than the step. One calculator jumped between all these structures, which is the likely cause of any warning on its trajectory's energy.", "known_errors": ["Against 15 barriers of small molecules on Ru, Rh, Ir and NiAl, derived from measurements (three are those of functionals that match molecular beams, one of them RPBE), the mean absolute error was 0.41 eV (46% of the mean size) in rev-vdW-DF2, 0.50 (55%) in r²SCAN+rVV10, 0.35 (39%) in optB88-vdW and 0.16 (18%) in RPBE. On average rev-vdW-DF2 put the 7 from the gas 0.56 eV (77%) too low, the 5 splittings on the surface 0.29 eV (31%) too low and the 3 recombinations 0.28 eV (22%) too high. In rev-vdW-DF2, 29 differences between them of over 0.2 eV (0.87 on average) were 58% off, and 86% had the right sign. So rev-vdW-DF2 missed our pass mark (0.2 eV and 25%, with differences under 50% off and 85% right in sign). RPBE met it. Trends between faces are barely tested. No measured case had a halogen, a precursor or a large ligand, or was on Mo or a silicide.", "A random 162 steps were searched again on PET-MAD alone, about three times as hard and from another seed. In rev-vdW-DF2 its top was over 0.1 eV lower (about 14% of a typical barrier) in 24, and that much higher in 11. Only 10 of the lower ones were converged saddles that lead to the products, and those were at most 0.5 eV lower.", "As a test of the program alone, VASP made r²SCAN+rVV10 single points on the same structures for 1099 steps of smaller fragments without spin. Its barriers differed from our DFT code's by a mean 0.004 eV (0.6% of their mean size), and by at most 0.03."], "outcome": "The top is a saddle that was converged on DFT's forces, with a negative curvature along its mode. DFT relaxations from its two sides gave the structures before and after it. Those could stop at 0.05 eV/Å, so either may be a shelf and no true minimum.", "top_above_the_reactants_eV": {"rev-vdW-DF2": 0.48, "r²SCAN+rVV10": 0.44, "optB88-vdW": 0.58, "RPBE": 0.7, "range": "0.26 eV, 47% of their mean size (0.14 eV without RPBE)"}, "top_above_the_free_molecule_eV": {"rev-vdW-DF2": -0.07, "r²SCAN+rVV10": -0.29, "optB88-vdW": -0.07, "RPBE": 1.04, "range": "1.33 eV, 362% of their mean size (0.22 eV without RPBE)", "signs": "differ, but only by RPBE's"}, "reaction_energy_eV": {"rev-vdW-DF2": -0.04, "r²SCAN+rVV10": -0.15, "optB88-vdW": 0.04, "RPBE": 0.29, "range": "0.44 eV, 338% of their mean size (0.19 eV without RPBE)", "signs": "differ"}, "rates": {"about": "By transition-state theory, at kT/h over the highest in free energy of the top and the two sides, with no tunnelling, diffusion or count of equivalent paths. Where two fragments meet, a constant is per site, and is to be multiplied by both coverages. The adsorbate's atoms vibrate harmonically on a rigid slab, with imaginary modes and those under 50 cm⁻¹ raised to that, which understates the entropy of what is loosely bound.", "°C": [200, 300, 400], "forward": {"rev-vdW-DF2_zero_point_change_to_the_top_eV": -0.14, "rev-vdW-DF2_prefactor_over_the_top_at_300_°C_per_s": "9.1e+11", "log10_rate_constant_per_s": {"rev-vdW-DF2": [8.4, 9.0, 9.5], "r²SCAN+rVV10": [8.7, 9.3, 9.7], "optB88-vdW": [7.3, 8.2, 8.8], "RPBE": [6.0, 7.1, 7.8], "range": [2.7, 2.2, 1.9], "range_without_RPBE": [1.4, 1.1, 0.9]}}, "backward": {"rev-vdW-DF2_zero_point_change_to_the_top_eV": 0.01, "rev-vdW-DF2_prefactor_over_the_top_at_300_°C_per_s": "5.1e+12", "log10_rate_constant_per_s": {"rev-vdW-DF2": [7.0, 8.0, 8.7], "r²SCAN+rVV10": [6.2, 7.4, 8.2], "optB88-vdW": [6.8, 7.9, 8.6], "RPBE": [8.1, 9.0, 9.5], "range": [1.9, 1.6, 1.3], "range_without_RPBE": [0.8, 0.6, 0.5]}}, "from_the_gas": {"about": "Of an ideal gas that is trapped at every collision, and then either leaves or takes this step, on 15 sites a nm².", "collisions_per_site_and_s_at_10_Pa": [11000.0, 9600.0, 8900.0], "log10_chance_per_collision": {"rev-vdW-DF2": [-1.4, -1.7, -1.9], "r²SCAN+rVV10": [0.0, -0.2, -0.4], "optB88-vdW": [-1.5, -1.8, -1.9], "RPBE": [-13.2, -11.5, -10.2], "range": [13.2, 11.3, 9.8], "range_without_RPBE": [1.5, 1.6, 1.5]}}}, "in_rev-vdW-DF2": {"apart": {"CH3CH2CH2CH3*": "no bond to the slab", "CH3CH2CH2CH2*": "C to 1 Rh", "H*": "H to 2 Rh"}, "along_the_path": {"before": {"eV_against_the_top_on_the_structures_mesh": -0.48, "parting_C11–H12_Å": 1.11, "bonded": "no bond to the slab"}, "top": {"eV_against_the_top_on_the_structures_mesh": 0.0, "parting_C11–H12_Å": 1.56, "bonded": "C to 1 Rh; H to 2 Rh"}, "after": {"eV_against_the_top_on_the_structures_mesh": -0.44, "parting_C11–H12_Å": 3.23, "bonded": "C to 2 Rh; H to 2 Rh; H to 1 Rh"}}, "at_the_top": {"bonds_to_the_slab_Å": {"C11–Rh(s)": [2.23], "H12–Rh(s)": [1.69, 1.94]}, "own_bonds_Å": {"C1–C5": 1.52, "C5–C8": 1.52, "C8–C11": 1.52}, "bader_charge_e": -0.02, "bader_charges_e": {"C1": 0.03, "C5": 0.04, "C8": 0.04, "C11": -0.13}, "work_function_eV": {"clean": 5.37, "with_it": 4.74}, "d_band_centre_of_the_bonded_atoms_when_clean_eV": -1.69, "largest_move_of_a_slab_atom_Å": 0.12, "wavenumbers_cm-1": "756i 34 53 82 101 142 189 247 267 365 426 514 682 727 824 857 973 991 1023 1054 1119 1149 1200 1239 1261 1321 1363 1373 1380 1397 1444 1444 1559 2675 2687 2882 2909 2926 2933 2987 2988 3010", "structure_Å": "C1 0.00 0.00 3.73; H2 -1.06 0.24 3.86; H3 0.44 0.77 3.06; H4 0.49 0.08 4.71; C5 0.18 -1.39 3.14; H6 -0.29 -2.16 3.78; H7 -0.37 -1.46 2.16; C8 1.65 -1.75 2.90; H9 2.11 -0.97 2.24; H10 2.20 -1.67 3.85; C11 1.91 -3.14 2.34; H12 0.79 -3.32 1.26; H13 2.98 -3.39 2.33; H14 1.38 -3.93 2.90; Rh(s) 2.05 -3.32 0.12; Rh(s) -0.69 -3.33 0.00"}}, "notes": ["In RPBE the reactant lies above the free molecule at this structure, so that method's rates here mean little.", "No barrier was sought between the gas and its adsorbed state."], "run_times": ["a search for a fragment's poses with the learned potential PET-MAD (94 atoms): 826 s on 16 vCPUs (AMD EPYC).", "a search for a step's saddles with the learned potential PET-MAD (94 atoms): 1,171 s on 16 vCPUs (AMD EPYC).", "rev-vdW-DF2 search for a saddle and its ends in our DFT code, with the learned potential PET-MAD choosing the steps, 2 runs (94 atoms): 760 to 1,419 s each on 16 vCPUs (AMD EPYC, Intel Xeon).", "rev-vdW-DF2 relaxation of a slab in our DFT code (80 atoms): 67 s on 16 vCPUs (Intel Xeon).", "rev-vdW-DF2 single point on a slab in our DFT code, with a search for lower electronic states, 3 runs (80 to 94 atoms): 36 to 1,654 s each on 16 vCPUs (AMD EPYC, Intel Xeon).", "r²SCAN+rVV10 single point on a slab in our DFT code, with a search for lower electronic states, 2 runs (80 to 94 atoms): 157 to 383 s each on 16 vCPUs (AMD EPYC, Intel Xeon).", "optB88-vdW single point on a slab in our DFT code, with a search for lower electronic states, 2 runs (80 to 94 atoms): 129 to 172 s each on 16 vCPUs (Intel Xeon).", "RPBE single point on a slab in our DFT code, with a search for lower electronic states, 2 runs (80 to 94 atoms): 100 to 153 s each on 16 vCPUs (Intel Xeon).", "searches for saddles and their ends with a learned potential, and not DFT (94 atoms): 22 s on one shared H100.", "rev-vdW-DF2 force constants of an adsorbate by finite differences in our DFT code, 3 runs (94 atoms): 886 to 1,132 s each on 16 vCPUs (Intel Xeon)."]}